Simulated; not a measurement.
{"formula": "Y6PtZn5", "space_group": "Cmmm", "property": "optical response and colour of a metal", "method": {"name": "r²SCAN", "program": "dft", "known_error": "In our tests on 21 metals, its reflectance near 633 nm missed the measured one by 4 percentage points in the median, but by 19 to 28 in copper, TiN and AuAl₂, and in an earlier test by 38 in VN."}, "notes": ["The spectrum is that of independent particles, without local fields or spin–orbit coupling. The free electrons' damping isn't calculated, but taken as 0.1 eV. The transitions between bands are smeared by 0.1 eV, and their lifetimes, which would smooth peaks and dips, are left out.", "A reflectance is a flat surface's at normal incidence, and the colour is that of its mirror reflection in daylight. They and ε are means over polarisations. The film is free-standing and has that mean ε, and the sunlight is AM1.5G. The sphere is far smaller than the wavelength, and a value for a range is a mean over photon energy. The dip is the lowest clear local minimum from 390 to 750 nm, and its place is only rough.", "The lowest plasmon is taken as the first energy at which ε₁ rises through zero with an ε₂ under 2, or under 5 if that zero is sharp. The strongest peak of energy loss can lie far higher. Over 8 eV ε₁ often grazes zero, so the plasmon can be many eV wide, and another zero could have counted. Its energy hasn't been tested against measurement."], "structure": {"cell": {"a": 5.015, "b": 15.05, "c": 7.083}, "sites": [["Y", "4k", 0, 0, 0.2435], ["Y", "8n", 0, 0.3367, 0.2476], ["Pt", "2b", 0.5, 0, 0], ["Zn", "2c", 0.5, 0, 0.5], ["Zn", "4i", 0, 0.1744, 0], ["Zn", "4j", 0, 0.1687, 0.5]], "relaxed_in": "r²SCAN", "starting_structure": "a calculated one from the Alexandria database"}, "values": {"unscreened_plasma_energy_of_free_electrons_eV": 3.25, "least_unscreened_plasma_energy_over_polarisations_eV": 2.9, "polarisation_of_plasmon_and_onset": "along a", "lowest_plasmon_eV": 12.46, "interband_onset_eV": null, "reflectance_percent": {"450 nm": 45, "550 nm": 48, "633 nm": 49, "650 nm": 49}, "permittivity_at_633_nm": {"ε1": 0.51, "ε2": 15}, "dip_in_reflectance": {"wavelength_nm": 390, "reflectance_percent": 44}, "interband_ε2": {"0.5 eV": 44, "0.75 eV": 32, "1 eV": 27, "1.25 eV": 22, "1.5 eV": 18, "2 eV": 15, "3 eV": 12, "5 eV": 5.7}, "colour_CIELAB": {"L*": 75, "a*": -1, "b*": 3, "C*": 3}, "sunlight_absorbed_by_an_opaque_piece_percent": 46, "daylight_through_a_10_nm_film_percent": 30, "width_of_hyperbolic_range_eV": 0.0, "absorption_of_a_small_sphere_in_water_um2_per_um3": {"400 to 700 nm": 18, "700 to 1350 nm": 7.2}, "mean_interband_ε2_from_800_to_2500_nm": 27}, "ground_state": {"method": "r²SCAN", "program": "dft", "energy_above_hull_meV_per_atom": 4, "magnetic_order": "none"}, "notes_on_the_results": {"notes": ["The free electrons' plasma energy is 3.25 eV (3.7 along a, 2.9 along b and 3.0 along c). The plasmon is given for light polarised along a, where the crystal conducts best. That polarisation's ε₁ first rises through zero at 1.58 eV, but with an ε₂ of 16 that is too damped to count as a plasmon. The lowest zero that is sharp, or has little loss, is the plasmon at 12.46 eV.", "For light polarised along a, the ε₂ of the transitions between bands is already over 1 at 0.3 eV, the lowest energy that is looked at, so no onset is given. A clear window, in which it stays under 1 just above the plasmon, is looked for only where the plasmon lies under 5 eV.", "At 633 nm, by axis, ε is 1.7 + 15i along a, −0.11 + 15i along b and −0.04 + 15i along c. Depending on the polarisation, it reflects 47% along a, 49% along b and 50% along c, a contrast of 2 points by the unrounded values.", "The absorption of a small sphere of it in water has no strong, clear peak between 0.5 and 5 eV, but rises to 88 μm² per μm³ by 5 eV. The sphere's plasmon needs ε₁ near −3.5 and a small ε₂.", "From 2.06 eV to 2.47 eV, ε₁ is negative for one polarisation and positive for another, and that is the widest of several such stretches. But to count as hyperbolic it has to be larger in size than ε₂ in both, and no such range is 0.05 eV wide. Within that stretch it comes nearest at 2.42 eV, where ε is 0.30 + 14i along a, 0.24 + 14i along b and −0.30 + 14i along c."]}, "run_times": {"this_property": ["r²SCAN single point with independent-particle optics (12 atoms, 216 k-points, 108-point k-mesh for the optics, 184 bands, k·p interpolation between the k-points): 2.1 min on 4 vCPUs (AMD EPYC)."]}}